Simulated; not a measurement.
{"material": "amorphous Si₅₄Al₂₃La₁₈B₅ oxide", "family": "silicate glasses and oxynitrides", "design": {"base": "Si", "second": "B", "second_percent": 5, "third": "La", "third_percent": 18, "fourth": "Al", "fourth_percent": 23, "nitrogen": 0}, "nominal_atomic_percent": {"Al": 8.3, "B": 1.81, "La": 6.5, "O": 63.9, "Si": 19.49}, "method": "One cell of this glass, which learned potentials quenched from the melt and DFT then relaxed. One cell's values scatter about the glass's. Springs kept the hot anions from pairing. So fast a quench leaves more disorder than a real glass has, and the composition may really crystallise or unmix. VASP then calculated the cells in r²SCAN+rVV10 at one k-point, without spin. A cell counts as relaxed if no force is over 0.15 eV/Å. A learned potential proposes how the ions follow a strain or a field, and directions in which it slides are pinned. That can leave one cell's modulus a fifth too high. The moduli are Voigt's averages, an upper bound. Neighbours are counted within 1.32 times the cation's usual distance to its three nearest anions, and their means are over the cations. The mean bond length averages each kind of bond's median. The formation energy is from the elements' crystals and molecules, whose runs had their own cutoff and k-meshes, with no correction. The electrons' responses are plain r²SCAN's. The spectrum is of independent electrons on a finer mesh, with the empty bands raised by HSE06's shift. Tauc's line is fitted where α is 30,000 to 200,000 per cm, and no gap is given where it ends well below the cells' lowest transitions. The index is at 633 nm, from ε∞ in a finite field, with that spectrum's dispersion.", "check_against_measurements": {"summary": "Against measurements on dense films and bulk glasses of oxides and oxynitrides, this method's mean error, and its root-mean-square error in a change, were: density 1% low and 5% (45 cases); Young's modulus 18% low and 21% (29 cases); index 1% high and 3% (34 cases); dielectric constant κ 3% low and 37% (76 cases); Tauc gap 13% low and 23% (31 cases, and 1 with no value). Over amorphous materials of all sorts, they were 1% high and 2% for 50 bond lengths, and 1% high and 13% for 53 coordination numbers. No formation energy or thermal conductivity was compared.", "properties": {"density": {"bar": "met", "least_change_taken_as_resolved": "12%"}, "Young's modulus": {"bar": "missed, with an error in a change of 21% (23% among films), against a bar of 11% and 64% for predicting no change", "least_change_taken_as_resolved": "26%"}, "refractive index": {"bar": "missed, with an error in a change of 4.1% among films, against a bar of 3.5% and 19% for predicting no change", "least_change_taken_as_resolved": "7%"}, "dielectric constant κ": {"bar": "missed, with an error in a change of 37% (45% among films), against a bar of 15% and 90% for predicting no change", "least_change_taken_as_resolved": "57%"}, "Tauc gap": {"bar": "missed, with an error in a change of 23%, against a bar of 9% and 39% for predicting no change", "least_change_taken_as_resolved": "26%"}, "mean bond length": {"bar": "missed, with an error in a change of 2.7% among films, against a bar of 2% and 22% for predicting no change", "least_change_taken_as_resolved": "4%"}, "mean coordination number": {"bar": "missed, with an error in a change of 13% (15% among films), against a bar of 10% and 69% for predicting no change", "least_change_taken_as_resolved": "17%"}}}, "atoms_in_the_cell": {"Al": 8, "B": 2, "La": 6, "O": 62, "Si": 19}, "density_g_per_cm3": 3.054, "youngs_modulus_gpa": 73.852, "mean_coordination": 4.457, "mean_bond_length_angstrom": 1.878, "formation_energy_ev_per_atom": -3.141, "bulk_modulus_gpa": 55.335, "shear_modulus_gpa": 28.903, "failures": [], "structure_from_the_learned_potential": {"cubic_cell_side_angstrom": 11.184, "positions_angstrom": {"Al": [[4.85, 3.084, 6.097], [1.051, 9.428, 10.494], [5.016, 9.053, 6.142], [5.982, 11.147, 10.952], [2.189, 1.773, 7.021], [10.248, 1.925, 10.467], [8.256, 4.734, 10.309], [2.295, 9.66, 5.395]], "B": [[7.336, 7.279, 6.081], [1.949, 2.676, 10.456]], "La": [[7.457, 2.144, 8.75], [9.596, 10.109, 1.456], [2.953, 5.684, 5.981], [5.29, 6.114, 8.55], [0.772, 6.172, 8.918], [5.602, 5.354, 1.768]], "O": [[5.749, 0.546, 9.293], [5.007, 4.733, 6.685], [3.103, 2.909, 6.05], [9.505, 4.032, 7.162], [10.137, 10.248, 3.548], [8.103, 6.356, 6.777], [10.834, 3.359, 2.468], [10.891, 10.337, 7.941], [0.678, 5.177, 6.731], [0.661, 2.59, 7.394], [5.645, 1.808, 7.123], [0.635, 9.214, 5.742], [9.968, 1.338, 0.966], [4.515, 0.031, 0.626], [9.012, 7.544, 2.451], [7.035, 9.772, 11.088], [10.354, 0.431, 5.806], [3.342, 1.239, 8.225], [9.319, 1.5, 3.533], [1.701, 4.341, 3.809], [6.81, 7.515, 9.607], [1.957, 6.432, 11.18], [6.276, 0.675, 3.153], [3.035, 6.229, 8.141], [7.966, 11.065, 5.013], [6.136, 7.705, 6.579], [2.961, 4.538, 1.476], [8.957, 8.13, 11.147], [4.839, 10.343, 7.291], [8.237, 3.117, 1.821], [4.447, 5.572, 10.842], [7.498, 9.546, 2.94], [8.136, 5.718, 0.604], [10.691, 10.347, 10.511], [0.848, 8.216, 9.316], [7.862, 7.713, 4.889], [6.729, 3.784, 10.93], [2.181, 4.06, 10.176], [2.034, 0.373, 1.611], [7.15, 1.238, 0.193], [2.367, 10.511, 10.444], [3.761, 1.598, 3.154], [3.417, 8.407, 5.835], [9.385, 0.881, 9.251], [5.695, 2.835, 1.898], [8.588, 9.52, 8.998], [9.403, 5.806, 9.162], [6.45, 7.092, 2.72], [5.586, 2.919, 4.508], [5.622, 9.788, 4.712], [7.376, 4.571, 8.604], [2.99, 1.965, 10.947], [10.86, 3.355, 5.066], [3.902, 5.727, 3.545], [9.186, 3.261, 10.207], [0.76, 8.673, 0.948], [1.576, 6.609, 2.531], [10.707, 6.351, 0.831], [1.746, 0.108, 6.423], [0.726, 2.194, 10.272], [1.25, 1.672, 3.75], [2.615, 10.523, 3.95]], "Si": [[9.485, 0.183, 4.482], [7.641, 7.941, 3.308], [7.734, 8.674, 10.128], [2.95, 5.119, 11.132], [0.25, 10.594, 6.464], [2.987, 0.388, 0.278], [9.176, 6.864, 0.969], [0.601, 3.142, 3.783], [4.781, 0.611, 7.95], [9.604, 2.34, 2.197], [5.304, 1.967, 3.269], [2.42, 0.689, 3.149], [6.983, 2.664, 0.884], [6.769, 10.588, 4.019], [0.949, 7.098, 1.127], [9.864, 10.509, 9.125], [8.66, 5.272, 7.822], [11.071, 3.766, 6.619], [2.536, 5.326, 2.843]]}}, "structure_relaxed_by_dft": {"cubic_cell_side_angstrom": 11.219, "positions_angstrom": {"Al": [[4.879, 3.082, 6.164], [1.053, 9.449, 10.517], [5.022, 9.12, 6.148], [5.978, 11.177, 11.033], [2.18, 1.794, 7.045], [10.275, 1.939, 10.48], [8.302, 4.771, 10.355], [2.296, 9.717, 5.423]], "B": [[7.349, 7.335, 6.122], [1.955, 2.649, 10.459]], "La": [[7.404, 2.166, 8.911], [9.67, 10.138, 1.478], [3.004, 5.653, 5.952], [5.307, 6.171, 8.56], [0.799, 6.222, 8.875], [5.625, 5.429, 1.705]], "O": [[5.699, 0.514, 9.375], [5.046, 4.751, 6.698], [3.127, 2.935, 6.1], [9.555, 4.113, 7.162], [10.181, 10.225, 3.572], [8.094, 6.414, 6.85], [10.879, 3.336, 2.456], [10.896, 10.435, 7.955], [0.719, 5.184, 6.698], [0.639, 2.602, 7.385], [5.633, 1.853, 7.255], [0.631, 9.273, 5.763], [9.986, 1.335, 0.931], [4.51, 0.001, 0.678], [9.058, 7.545, 2.493], [7.083, 9.84, 11.124], [10.397, 0.445, 5.784], [3.308, 1.243, 8.269], [9.364, 1.443, 3.489], [1.721, 4.323, 3.789], [6.845, 7.539, 9.688], [1.938, 6.406, 11.161], [6.3, 0.67, 3.13], [3.06, 6.245, 8.114], [8.004, 11.067, 4.988], [6.147, 7.78, 6.611], [2.959, 4.521, 1.425], [8.985, 8.169, 0.009], [4.839, 10.427, 7.28], [8.274, 3.117, 1.842], [4.439, 5.587, 10.817], [7.529, 9.557, 2.935], [8.168, 5.746, 0.62], [10.735, 10.376, 10.538], [0.84, 8.258, 9.323], [7.889, 7.75, 4.926], [6.756, 3.828, 11.007], [2.209, 4.03, 10.152], [2.031, 0.389, 1.632], [7.102, 1.28, 0.214], [2.378, 10.525, 10.496], [3.779, 1.614, 3.164], [3.428, 8.464, 5.848], [9.371, 0.88, 9.313], [5.725, 2.895, 1.969], [8.639, 9.52, 9.039], [9.442, 5.831, 9.203], [6.491, 7.102, 2.753], [5.627, 2.827, 4.604], [5.64, 9.838, 4.714], [7.407, 4.596, 8.657], [2.993, 1.94, 10.978], [10.879, 3.375, 5.055], [3.93, 5.693, 3.503], [9.212, 3.283, 10.261], [0.784, 8.665, 0.921], [1.609, 6.586, 2.489], [10.734, 6.357, 0.846], [1.746, 0.131, 6.44], [0.724, 2.181, 10.274], [1.259, 1.674, 3.777], [2.628, 10.575, 3.978]], "Si": [[9.525, 0.152, 4.473], [7.686, 7.958, 3.337], [7.774, 8.71, 10.19], [2.947, 5.102, 11.115], [0.246, 10.657, 6.482], [2.989, 0.372, 0.3], [9.211, 6.888, 1.0], [0.6, 3.139, 3.782], [4.759, 0.623, 8.019], [9.643, 2.325, 2.178], [5.329, 1.967, 3.304], [2.436, 0.703, 3.17], [6.993, 2.701, 0.933], [6.793, 10.612, 3.998], [0.959, 7.084, 1.094], [9.886, 10.55, 9.163], [8.681, 5.309, 7.859], [11.101, 3.794, 6.608], [2.556, 5.294, 2.807]]}}, "run_times": ["melt and quench on the learned potential PET-MAD-S 1.6 (with VASP's single points, to correct its pressure), 6 runs (97 to 102 atoms): 4,432 to 4,935 s each on 4 vCPUs (AMD EPYC).", "r²SCAN+rVV10 relaxation in VASP, 6 runs (97 to 102 atoms): 247 to 1,619 s each on 16 vCPUs (AMD EPYC, Intel Xeon).", "r²SCAN response to a field in VASP, 4 runs (97 atoms): 1,055 to 3,213 s each on 16 vCPUs (AMD EPYC, Intel Xeon).", "r²SCAN+rVV10 force constants in VASP, 4 runs (97 atoms): 579 to 1,259 s each on 16 vCPUs (AMD EPYC, Intel Xeon).", "r²SCAN+rVV10 elastic constants in VASP, 5 runs (97 to 102 atoms): 785 to 1,900 s each on 16 vCPUs (AMD EPYC, Intel Xeon).", "HSE06 levels in VASP, 4 runs (97 atoms): 134 to 718 s each on 16 vCPUs (AMD EPYC, Intel Xeon).", "r²SCAN optical spectrum in VASP, 4 runs (97 atoms): 598 to 1,331 s each on 16 vCPUs (AMD EPYC, Intel Xeon).", "r²SCAN+rVV10 elastic constants in VASP, with no result: 837 s on 16 vCPUs (Intel Xeon).", "r²SCAN response to a field in VASP (again, by damped steps, as the Born charges had missed their sum rule) (97 atoms): 1,432 s on 16 vCPUs (Intel Xeon)."]}